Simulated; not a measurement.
{"formula": "Y2AgAu", "space_group": "P4/mmm", "property": "orbital make-up of the electronic states", "method": {"name": "r²SCAN, with Löwdin's projections of the states", "program": "our DFT code", "known_error": "In our tests on 61 crystals, our DFT code and VASP agreed within 0.05 eV on a centre and 1 point on a share nine times in ten, but another choice of orbitals often changes a share by 10 to 60% of itself, and typically moves a centre by 0.1 eV, or by 0.3 for an early metal's d and 0.7 for a metal's p."}, "notes": ["Our DFT code projects the states on free atoms' orbitals, made orthogonal by Löwdin's method, and our own script averages over energy, so counts and shares are approximate.", "A shell's centre is the mean energy of the middle 80% of its filled states, over all its element's atoms, and its marks are the means around their 10% and 90% points. Its count includes its share of the bonds, so a formally empty shell has one too.", "Energies are from the Fermi level, and states are counted down to −12 eV, or −17 for Y 4d. A shell may have gaps between its marks, so its centre is a mean and needn't be a level. Weight in a distant band can pull a mark far out, and the centre too.", "Densities of states are of both spins, and are converged to about 5%, except beside narrow peaks and in dips. Those at the Fermi level are averaged over about 0.1 eV, so beside a steep edge they take in its tail.", "The rest of the states lies in shells that aren't named, such as most elements' outer s, or in no orbital, as between the atoms. Most metals' empty p shells aren't projected on, so their neighbours' counts and shares take in part of that weight.", "The d shell of Y is wide enough to take in part of the neighbours' states, so its weight in the filled states and at the Fermi level can be too high.", "These states are calculated without spin–orbit coupling, which would split Au 5d."], "structure": {"cell": {"a": 3.604, "c": 7.21}, "sites": [["Y", "2g", 0, 0, 0.2552], ["Ag", "1c", 0.5, 0.5, 0], ["Au", "1d", 0.5, 0.5, 0.5]], "relaxed_in": "r²SCAN", "starting_structure": "a calculated one from the Alexandria database"}, "values": {"filled_shells": {"Y 4d": {"electrons_per_atom": 2.1, "centre_eV": -2.25, "lower_mark_eV": -5.5, "upper_mark_eV": -0.3}, "Ag 4d": {"electrons_per_atom": 9.7, "centre_eV": -5.19, "lower_mark_eV": -5.6, "upper_mark_eV": -4.6}, "Au 5d": {"electrons_per_atom": 9.6, "centre_eV": -5.07, "lower_mark_eV": -5.6, "upper_mark_eV": -4.2}}, "states_at_the_fermi_level_per_eV_per_atom": 0.54, "mean_states_per_eV_per_atom_in_ranges_from_the_fermi_level": {"−1.5 to 0 eV": 0.57, "−0.3 to 0 eV": 0.57, "0 to 0.3 eV": 0.54, "0 to 1.5 eV": 0.8}, "shares_at_the_fermi_level_percent": {"Y 4d": 65, "Au 5d": 3, "Ag 4d": 3, "the rest": 29}, "states_at_the_fermi_level_per_eV_per_atom_of_its_element": {"Y 4d": 0.71, "Ag 4d": 0.059, "Au 5d": 0.07}}, "ground_state": {"method": "r²SCAN", "program": "our DFT code", "energy_above_hull_meV_per_atom": 13, "magnetic_order": "none"}, "notes_on_the_results": {"notes": ["Within 1.5 eV of the Fermi level the density of states, per eV and atom and averaged over about 0.1 eV, is highest (1.74) at +0.80 eV. It stays above half of that from +0.43 to +0.93 eV. Within 1.5 eV of the Fermi level it is lowest (0.088) at +1.10 eV."]}, "run_times": {"this_property": ["Our DFT code, r²SCAN single point with density of states (4 atoms, 500 k-points, 2,916-point k-mesh for the density of states): 23 s on 4 vCPUs (AMD EPYC)."]}}